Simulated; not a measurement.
{"material": "amorphous Ge₀.₅Ta₀.₅O₁.₉₃N₀.₂₁ on GaN", "family": "amorphous insulators on GaN and silicon carbide", "design": {"channel": "GaN", "host": "Ta", "guest": "Ge", "share": 0.5, "nitrogen": 0.1}, "what": "one periodic stack of amorphous Ge₀.₅Ta₀.₅O₁.₉₃N₀.₂₁ and GaN(0001), with two interfaces", "formula": "Ga120Ta18Ge18H18N128O78", "method": "Quenched from the melt with the learned potential PET-MAD, and partly relaxed in r²SCAN with the channel's inner planes held. The barriers use this stack's line-up, HSE06 edges for the channel, and dielectric-dependent PBE0 edges for the vibrating glass. The channel is two mirrored halves, whose backs are capped with hydrogen and face each other across a gap.", "check_against_measurements": {"summary": "Barriers for holes were compared with 18 photoemission values from three groups, mostly of simple oxides on GaN. A change of insulator within one group's values was 0.63 eV off, against 1.03 eV for predicting no change, but among the metal oxides alone it was hardly better than predicting no change. Barriers for electrons failed the same check (1.6 eV off, no better than no change), and oxynitrides, the interface's own dipole and the other properties are unchecked.", "properties": {"barrier for holes": {"bar": "missed, with an error in a change of 0.63 eV, where 0.5 was allowed and predicting no change gives 1.03", "least_change_taken_as_resolved": "0.65 eV"}}, "failed": {"barrier for electrons": "an error in a change of 1.63 eV, against a bar of 0.50 and 1.60 for predicting no change"}}, "known_limit": "Against 12 measured cases on GaN and SiC, ten of this method's conduction edges were within about 0.8 eV, as often high as low. MgO's was about 3 eV too low, and that of an oxide of Al and Ti 1.5 eV too high. So a change in the barrier for electrons between insulators was no better than predicting none.", "caveats": ["By our own rule, a cell is partly crystallised if its cations' strongest Bragg peak is over half a perfect crystal's. Glassy ones have 0.15 to 0.4 of it, and some lie between.", "The hybrid's gaps of these glasses can miss those of real films by about 2 eV either way. Silica's is 9.9 eV against a measured 8.9 (Afanas'ev and Stesmans, 2000), and MgO's barriers on GaN are 2.3 eV for holes and 0.1 for electrons, against a measured 1.2 and 2.8 (Supardan and colleagues, 2019)."], "against_photoemission": "This very pair wasn't compared. In the check's Ta₂O₅ on GaN, the insulator's conduction edge over the channel's valence edge is 0.78 eV above one group's measured value, and the barrier for holes is 0.44 eV above one group's measured value. Nitrogen moves the valence edge, and this design may miss by another amount.", "quench_ps": 13.8, "partly_crystallised": false, "strongest_bragg_peak_of_the_cations": 0.224, "barriers_ev": {"electrons": 1.492, "holes": 0.712}, "r2scan_gap_at_one_k_point_ev": 1.99, "largest_force_left_ev_angstrom": 0.145, "structure_from_learned_potential": {"lattice_angstrom": [[9.567, 5.524, 0.0], [-9.567, 5.524, 0.0], [0.0, 0.0, 47.322]], "sites_fractional": [["Ga", 0.0067, 0.4983, 0.5913], ["Ga", 0.1739, 0.8372, 0.5927], ["Ga", 0.0078, 0.0017, 0.5939], ["Ga", 0.1701, 0.3298, 0.5916], ["Ga", 0.3321, 0.6649, 0.5949], ["Ga", 0.3398, 0.1655, 0.5925], ["Ga", 0.5065, 0.5018, 0.5945], ["Ga", 0.6655, 0.835, 0.5947], ["Ga", 0.506, 0.0071, 0.5895], ["Ga", 0.674, 0.3347, 0.591], ["Ga", 0.8406, 0.6708, 0.5936], ["Ga", 0.8371, 0.1668, 0.5893], ["N", 0.1714, 0.6691, 0.5793], ["N", 0.336, 0.0005, 0.5778], ["N", 0.172, 0.1647, 0.5787], ["N", 0.3382, 0.501, 0.5807], ["N", 0.4988, 0.8328, 0.5802], ["N", 0.505, 0.3349, 0.5799], ["N", 0.6718, 0.6711, 0.5808], ["N", 0.837, 0.996, 0.5803], ["N", 0.673, 0.1703, 0.5765], ["N", 0.84, 0.5043, 0.5786], ["N", 0.0054, 0.8359, 0.5794], ["N", 0.0063, 0.332, 0.5779], ["Ga", 0.1678, 0.6676, 0.5381], ["Ga", 0.3328, 1.0, 0.5373], ["Ga", 0.167, 0.1656, 0.5379], ["Ga", 0.3344, 0.5006, 0.5387], ["Ga", 0.4995, 0.8324, 0.5384], ["Ga", 0.5004, 0.3336, 0.5383], ["Ga", 0.6677, 0.6674, 0.5389], ["Ga", 0.8338, 0.9981, 0.5384], ["Ga", 0.6673, 0.1676, 0.5364], ["Ga", 0.8344, 0.5012, 0.5378], ["Ga", 0.0006, 0.8336, 0.5383], ["Ga", 0.0011, 0.3334, 0.5372], ["N", 0.0, 0.5, 0.5245], ["N", 0.1667, 0.8333, 0.5245], ["N", 0.0, 0.0, 0.5245], ["N", 0.1667, 0.3333, 0.5245], ["N", 0.3333, 0.6667, 0.5245], ["N", 0.3333, 0.1667, 0.5245], ["N", 0.5, 0.5, 0.5245], ["N", 0.6667, 0.8333, 0.5245], ["N", 0.5, 0.0, 0.5245], ["N", 0.6667, 0.3333, 0.5245], ["N", 0.8333, 0.6667, 0.5245], ["N", 0.8333, 0.1667, 0.5245], ["Ga", 0.0, 0.5, 0.4831], ["Ga", 0.1667, 0.8333, 0.4831], ["Ga", 0.0, 0.0, 0.4831], ["Ga", 0.1667, 0.3333, 0.4831], ["Ga", 0.3333, 0.6667, 0.4831], ["Ga", 0.3333, 0.1667, 0.4831], ["Ga", 0.5, 0.5, 0.4831], ["Ga", 0.6667, 0.8333, 0.4831], ["Ga", 0.5, 0.0, 0.4831], ["Ga", 0.6667, 0.3333, 0.4831], ["Ga", 0.8333, 0.6667, 0.4831], ["Ga", 0.8333, 0.1667, 0.4831], ["N", 0.1667, 0.6667, 0.4696], ["N", 0.3333, 1.0, 0.4696], ["N", 0.1667, 0.1667, 0.4696], ["N", 0.3333, 0.5, 0.4696], ["N", 0.5, 0.8333, 0.4696], ["N", 0.5, 0.3333, 0.4696], ["N", 0.6667, 0.6667, 0.4696], ["N", 0.8333, 1.0, 0.4696], ["N", 0.6667, 0.1667, 0.4696], ["N", 0.8333, 0.5, 0.4696], ["N", 0.0, 0.8333, 0.4696], ["N", 1.0, 0.3333, 0.4696], ["Ga", 0.1667, 0.6667, 0.4283], ["Ga", 0.3333, 1.0, 0.4283], ["Ga", 0.1667, 0.1667, 0.4283], ["Ga", 0.3333, 0.5, 0.4283], ["Ga", 0.5, 0.8333, 0.4283], ["Ga", 0.5, 0.3333, 0.4283], ["Ga", 0.6667, 0.6667, 0.4283], ["Ga", 0.8333, 1.0, 0.4283], ["Ga", 0.6667, 0.1667, 0.4283], ["Ga", 0.8333, 0.5, 0.4283], ["Ga", 0.0, 0.8333, 0.4283], ["Ga", 1.0, 0.3333, 0.4283], ["N", 0.0, 0.5, 0.4147], ["N", 0.1667, 0.8333, 0.4147], ["N", 0.0, 0.0, 0.4147], ["N", 0.1667, 0.3333, 0.4147], ["N", 0.3333, 0.6667, 0.4147], ["N", 0.3333, 0.1667, 0.4147], ["N", 0.5, 0.5, 0.4147], ["N", 0.6667, 0.8333, 0.4147], ["N", 0.5, 0.0, 0.4147], ["N", 0.6667, 0.3333, 0.4147], ["N", 0.8333, 0.6667, 0.4147], ["N", 0.8333, 0.1667, 0.4147], ["Ga", 0.0, 0.5, 0.3734], ["Ga", 0.1667, 0.8333, 0.3734], ["Ga", 0.0, 0.0, 0.3734], ["Ga", 0.1667, 0.3333, 0.3734], ["Ga", 0.3333, 0.6667, 0.3734], ["Ga", 0.3333, 0.1667, 0.3734], ["Ga", 0.5, 0.5, 0.3734], ["Ga", 0.6667, 0.8333, 0.3734], ["Ga", 0.5, 0.0, 0.3734], ["Ga", 0.6667, 0.3333, 0.3734], ["Ga", 0.8333, 0.6667, 0.3734], ["Ga", 0.8333, 0.1667, 0.3734], ["N", 0.1667, 0.6667, 0.3598], ["N", 0.3333, 1.0, 0.3598], ["N", 0.1667, 0.1667, 0.3598], ["N", 0.3333, 0.5, 0.3598], ["N", 0.5, 0.8333, 0.3598], ["N", 0.5, 0.3333, 0.3598], ["N", 0.6667, 0.6667, 0.3598], ["N", 0.8333, 1.0, 0.3598], ["N", 0.6667, 0.1667, 0.3598], ["N", 0.8333, 0.5, 0.3598], ["N", 0.0, 0.8333, 0.3598], ["N", 1.0, 0.3333, 0.3598], ["H", 0.3333, 1.0, 0.3383], ["H", 0.1667, 0.1667, 0.3383], ["H", 0.3333, 0.5, 0.3383], ["H", 0.5, 0.8333, 0.3383], ["H", 0.6667, 0.6667, 0.3383], ["H", 0.6667, 0.1667, 0.3383], ["H", 0.8333, 0.5, 0.3383], ["H", 0.0, 0.8333, 0.3383], ["H", 1.0, 0.3333, 0.3383], ["Ga", 0.0005, 0.5029, 0.0063], ["Ga", 0.1647, 0.8376, 0.9998], ["Ga", 0.9978, 0.0035, 0.0021], ["Ga", 0.1696, 0.3349, 0.0007], ["Ga", 0.3319, 0.6666, 0.9992], ["Ga", 0.3325, 0.1686, 0.9997], ["Ga", 0.4997, 0.5053, 0.9989], ["Ga", 0.6664, 0.8395, 0.0024], ["Ga", 0.5007, 0.0033, 0.9986], ["Ga", 0.6676, 0.3292, 0.9964], ["Ga", 0.8284, 0.6692, 0.9983], ["Ga", 0.8346, 0.169, 0.0023], ["N", 0.1666, 0.6715, 0.0134], ["N", 0.3342, 0.0017, 0.0135], ["N", 0.1666, 0.1681, 0.0147], ["N", 0.3348, 0.503, 0.0144], ["N", 0.4963, 0.8347, 0.013], ["N", 0.5037, 0.3375, 0.011], ["N", 0.6644, 0.6696, 0.0138], ["N", 0.8329, 0.0022, 0.0155], ["N", 0.6673, 0.1681, 0.0139], ["N", 0.8306, 0.5012, 0.0117], ["N", 0.9943, 0.8322, 0.0136], ["N", 0.003, 0.3379, 0.0144], ["Ga", 0.1687, 0.6691, 0.0553], ["Ga", 0.334, 0.0005, 0.0545], ["Ga", 0.1673, 0.1669, 0.0552], ["Ga", 0.3342, 0.5007, 0.0549], ["Ga", 0.4991, 0.8338, 0.0545], ["Ga", 0.5006, 0.3341, 0.0535], ["Ga", 0.6661, 0.6666, 0.0548], ["Ga", 0.8335, 0.9999, 0.056], ["Ga", 0.666, 0.1667, 0.0547], ["Ga", 0.8307, 0.4999, 0.0546], ["Ga", 0.9989, 0.8326, 0.0547], ["Ga", 0.001, 0.3328, 0.0559], ["N", 0.0, 0.5, 0.0684], ["N", 0.1667, 0.8333, 0.0684], ["N", 0.0, 0.0, 0.0684], ["N", 0.1667, 0.3333, 0.0684], ["N", 0.3333, 0.6667, 0.0684], ["N", 0.3333, 0.1667, 0.0684], ["N", 0.5, 0.5, 0.0684], ["N", 0.6667, 0.8333, 0.0684], ["N", 0.5, 0.0, 0.0684], ["N", 0.6667, 0.3333, 0.0684], ["N", 0.8333, 0.6667, 0.0684], ["N", 0.8333, 0.1667, 0.0684], ["Ga", 0.0, 0.5, 0.1098], ["Ga", 0.1667, 0.8333, 0.1098], ["Ga", 0.0, 0.0, 0.1098], ["Ga", 0.1667, 0.3333, 0.1098], ["Ga", 0.3333, 0.6667, 0.1098], ["Ga", 0.3333, 0.1667, 0.1098], ["Ga", 0.5, 0.5, 0.1098], ["Ga", 0.6667, 0.8333, 0.1098], ["Ga", 0.5, 0.0, 0.1098], ["Ga", 0.6667, 0.3333, 0.1098], ["Ga", 0.8333, 0.6667, 0.1098], ["Ga", 0.8333, 0.1667, 0.1098], ["N", 0.1667, 0.6667, 0.1233], ["N", 0.3333, 1.0, 0.1233], ["N", 0.1667, 0.1667, 0.1233], ["N", 0.3333, 0.5, 0.1233], ["N", 0.5, 0.8333, 0.1233], ["N", 0.5, 0.3333, 0.1233], ["N", 0.6667, 0.6667, 0.1233], ["N", 0.8333, 1.0, 0.1233], ["N", 0.6667, 0.1667, 0.1233], ["N", 0.8333, 0.5, 0.1233], ["N", 0.0, 0.8333, 0.1233], ["N", 1.0, 0.3333, 0.1233], ["Ga", 0.1667, 0.6667, 0.1646], ["Ga", 0.3333, 1.0, 0.1646], ["Ga", 0.1667, 0.1667, 0.1646], ["Ga", 0.3333, 0.5, 0.1646], ["Ga", 0.5, 0.8333, 0.1646], ["Ga", 0.5, 0.3333, 0.1646], ["Ga", 0.6667, 0.6667, 0.1646], ["Ga", 0.8333, 1.0, 0.1646], ["Ga", 0.6667, 0.1667, 0.1646], ["Ga", 0.8333, 0.5, 0.1646], ["Ga", 0.0, 0.8333, 0.1646], ["Ga", 1.0, 0.3333, 0.1646], ["N", 0.0, 0.5, 0.1782], ["N", 0.1667, 0.8333, 0.1782], ["N", 0.0, 0.0, 0.1782], ["N", 0.1667, 0.3333, 0.1782], ["N", 0.3333, 0.6667, 0.1782], ["N", 0.3333, 0.1667, 0.1782], ["N", 0.5, 0.5, 0.1782], ["N", 0.6667, 0.8333, 0.1782], ["N", 0.5, 0.0, 0.1782], ["N", 0.6667, 0.3333, 0.1782], ["N", 0.8333, 0.6667, 0.1782], ["N", 0.8333, 0.1667, 0.1782], ["Ga", 0.0, 0.5, 0.2195], ["Ga", 0.1667, 0.8333, 0.2195], ["Ga", 0.0, 0.0, 0.2195], ["Ga", 0.1667, 0.3333, 0.2195], ["Ga", 0.3333, 0.6667, 0.2195], ["Ga", 0.3333, 0.1667, 0.2195], ["Ga", 0.5, 0.5, 0.2195], ["Ga", 0.6667, 0.8333, 0.2195], ["Ga", 0.5, 0.0, 0.2195], ["Ga", 0.6667, 0.3333, 0.2195], ["Ga", 0.8333, 0.6667, 0.2195], ["Ga", 0.8333, 0.1667, 0.2195], ["N", 0.1667, 0.6667, 0.2331], ["N", 0.3333, 1.0, 0.2331], ["N", 0.1667, 0.1667, 0.2331], ["N", 0.3333, 0.5, 0.2331], ["N", 0.5, 0.8333, 0.2331], ["N", 0.5, 0.3333, 0.2331], ["N", 0.6667, 0.6667, 0.2331], ["N", 0.8333, 1.0, 0.2331], ["N", 0.6667, 0.1667, 0.2331], ["N", 0.8333, 0.5, 0.2331], ["N", 0.0, 0.8333, 0.2331], ["N", 1.0, 0.3333, 0.2331], ["H", 0.3333, 1.0, 0.2546], ["H", 0.1667, 0.1667, 0.2546], ["H", 0.3333, 0.5, 0.2546], ["H", 0.5, 0.8333, 0.2546], ["H", 0.6667, 0.6667, 0.2546], ["H", 0.6667, 0.1667, 0.2546], ["H", 0.8333, 0.5, 0.2546], ["H", 0.0, 0.8333, 0.2546], ["H", 1.0, 0.3333, 0.2546], ["O", 0.691, 0.8673, 0.9627], ["O", 0.1005, 0.5442, 0.7284], ["Ta", 0.6489, 0.3258, 0.831], ["O", 0.6998, 0.2814, 0.8719], ["N", 0.8801, 0.6795, 0.6338], ["Ta", 0.4405, 0.2104, 0.763], ["Ge", 0.0361, 0.279, 0.6969], ["O", 0.9589, 0.9169, 0.8642], ["O", 0.3122, 0.8657, 0.7764], ["O", 0.4617, 0.6326, 0.6768], ["Ta", 0.6801, 0.7261, 0.9396], ["N", 0.0883, 0.1474, 0.6916], ["O", 0.5771, 0.2704, 0.7934], ["O", 0.2835, 0.4701, 0.9113], ["Ta", 0.1249, 0.0121, 0.7115], ["Ta", 0.9932, 0.4581, 0.8151], ["Ge", 0.6172, 0.1535, 0.9385], ["Ge", 0.1548, 0.5528, 0.6544], ["O", 0.0218, 0.1746, 0.9119], ["O", 0.0225, 0.8502, 0.684], ["N", 0.0052, 0.4798, 0.6309], ["O", 0.6939, 0.3074, 0.9588], ["N", 0.7123, 0.5132, 0.8308], ["O", 0.4929, 0.5448, 0.9597], ["O", 0.1026, 0.6575, 0.6744], ["O", 0.0344, 0.7726, 0.7787], ["Ge", 0.9132, 0.7295, 0.7509], ["O", 0.7244, 0.9586, 0.7531], ["Ta", 0.1648, 0.3246, 0.8811], ["O", 0.0607, 0.5931, 0.8446], ["O", 0.874, 0.2189, 0.6802], ["O", 0.8969, 0.0842, 0.8004], ["O", 0.3357, 0.1566, 0.6321], ["O", 0.5487, 0.6617, 0.7394], ["Ge", 0.0811, 0.6736, 0.7108], ["O", 0.6197, 0.837, 0.6331], ["O", 0.1074, 0.3976, 0.8089], ["O", 0.982, 0.2898, 0.7307], ["O", 0.3113, 0.6443, 0.6344], ["O", 0.5155, 0.0772, 0.6253], ["O", 0.4935, 0.3992, 0.7542], ["Ge", 0.7618, 0.0793, 0.7806], ["O", 0.0794, 0.191, 0.8503], ["Ta", 0.8061, 0.203, 0.8787], ["Ge", 0.8737, 0.5187, 0.6433], ["Ge", 0.6316, 0.9066, 0.8349], ["O", 0.3563, 0.3422, 0.6742], ["O", 0.272, 0.4795, 0.8593], ["O", 0.9922, 0.3438, 0.8796], ["O", 0.2688, 0.1302, 0.7368], ["Ta", 0.1658, 0.7509, 0.869], ["O", 0.8015, 0.2409, 0.7682], ["O", 0.9554, 0.5051, 0.7787], ["O", 0.8166, 0.3066, 0.8264], ["Ta", 0.5284, 0.8216, 0.6664], ["O", 0.5621, 0.2303, 0.676], ["O", 0.2068, 0.8553, 0.7215], ["O", 0.1646, 0.289, 0.6298], ["Ge", 0.9811, 0.8736, 0.8978], ["O", 0.2625, 0.6862, 0.8888], ["O", 0.4812, 0.0868, 0.742], ["O", 0.5387, 0.6929, 0.9123], ["O", 0.5193, 0.0111, 0.9604], ["Ge", 0.5002, 0.5041, 0.6669], ["O", 0.1967, 0.3433, 0.963], ["Ge", 0.6059, 0.8344, 0.7305], ["Ta", 0.9555, 0.0232, 0.8326], ["O", 0.4995, 0.1689, 0.9141], ["O", 0.7372, 0.8228, 0.8271], ["N", 0.4893, 0.8122, 0.8566], ["O", 0.3011, 0.6382, 0.9613], ["O", 0.6035, 0.0377, 0.6708], ["O", 0.4426, 0.8248, 0.7255], ["O", 0.0676, 0.9786, 0.8122], ["Ta", 0.1881, 0.9087, 0.7981], ["O", 0.9758, 0.9007, 0.7369], ["O", 0.547, 0.5127, 0.6321], ["O", 0.2688, 0.0596, 0.6796], ["O", 0.2895, 0.9517, 0.878], ["O", 0.7729, 0.6511, 0.9608], ["O", 0.372, 0.86, 0.6682], ["Ta", 0.3761, 0.1408, 0.8848], ["O", 0.6659, 0.8686, 0.6956], ["O", 0.0097, 0.0166, 0.9626], ["O", 0.1568, 0.4321, 0.6784], ["N", 0.7406, 0.1206, 0.9163], ["Ge", 0.6409, 0.627, 0.8292], ["O", 0.0173, 0.7369, 0.8918], ["Ta", 0.7416, 0.2104, 0.6557], ["O", 0.1923, 0.8678, 0.6319], ["Ge", 0.0327, 0.8393, 0.6476], ["O", 0.8253, 0.4254, 0.6764], ["O", 0.7609, 0.6583, 0.7709], ["O", 0.1437, 0.0024, 0.9134], ["Ge", 0.3167, 0.5001, 0.9475], ["O", 0.3113, 0.1067, 0.7906], ["O", 0.0369, 0.9963, 0.6339], ["Ge", 0.6723, 0.3866, 0.6967], ["Ta", 0.4234, 0.6493, 0.8784], ["O", 0.8794, 0.1673, 0.9656], ["O", 0.1413, 0.8478, 0.962], ["O", 0.6188, 0.9941, 0.8048], ["Ge", 0.3623, 0.9055, 0.7417], ["O", 0.7812, 0.0495, 0.8544], ["O", 0.2148, 0.8441, 0.8313], ["O", 0.7231, 0.3577, 0.6293], ["O", 0.7137, 0.3403, 0.7286], ["Ge", 0.1591, 0.0048, 0.9501], ["Ta", 0.9093, 0.4105, 0.7438], ["Ta", 0.4147, 0.0448, 0.6591], ["O", 0.8057, 0.149, 0.627], ["Ge", 0.5808, 0.5736, 0.766], ["O", 0.467, 0.2169, 0.8508], ["Ta", 0.2089, 0.1924, 0.6557], ["Ta", 0.8775, 0.0636, 0.9348], ["N", 0.8398, 0.8662, 0.9182], ["O", 0.2868, 0.2465, 0.8875], ["O", 0.5259, 0.5869, 0.7999], ["O", 0.5461, 0.5955, 0.8603], ["O", 0.3124, 0.1481, 0.9613], ["O", 0.6285, 0.5143, 0.6909], ["N", 0.9083, 0.6056, 0.7259]]}, "structure_after_r2scan": {"lattice_angstrom": [[9.567, 5.524, 0.0], [-9.567, 5.524, 0.0], [0.0, 0.0, 47.322]], "sites_fractional": [["Ga", 0.0036, 0.4965, 0.5915], ["Ga", 0.1731, 0.8373, 0.5925], ["Ga", 0.0067, 0.0011, 0.5944], ["Ga", 0.1689, 0.3296, 0.5916], ["Ga", 0.3296, 0.6634, 0.5948], ["Ga", 0.3386, 0.1655, 0.5928], ["Ga", 0.5058, 0.5025, 0.5948], ["Ga", 0.6636, 0.835, 0.5958], ["Ga", 0.5047, 0.0071, 0.5899], ["Ga", 0.6723, 0.3345, 0.5916], ["Ga", 0.8395, 0.6708, 0.5937], ["Ga", 0.836, 0.1667, 0.5899], ["N", 0.1687, 0.668, 0.5794], ["N", 0.3355, 0.0012, 0.5778], ["N", 0.1707, 0.1639, 0.5789], ["N", 0.3374, 0.5004, 0.5806], ["N", 0.4977, 0.8327, 0.5806], ["N", 0.5041, 0.3353, 0.5801], ["N", 0.6709, 0.672, 0.581], ["N", 0.8357, 0.9958, 0.5809], ["N", 0.6719, 0.1704, 0.5768], ["N", 0.838, 0.5037, 0.5787], ["N", 0.0046, 0.8363, 0.5794], ["N", 0.0048, 0.3312, 0.578], ["Ga", 0.1674, 0.6674, 0.5382], ["Ga", 0.3329, 0.0002, 0.5373], ["Ga", 0.1668, 0.1656, 0.538], ["Ga", 0.3344, 0.5004, 0.5387], ["Ga", 0.4995, 0.8325, 0.5387], ["Ga", 0.5004, 0.3338, 0.5385], ["Ga", 0.6675, 0.6678, 0.5391], ["Ga", 0.8336, 0.9981, 0.5388], ["Ga", 0.6672, 0.1677, 0.5367], ["Ga", 0.8341, 0.5011, 0.5379], ["Ga", 0.0005, 0.8338, 0.5384], ["Ga", 0.0008, 0.3333, 0.5373], ["N", 0.0, 0.5, 0.5245], ["N", 0.1667, 0.8333, 0.5245], ["N", 0.0, 0.0, 0.5245], ["N", 0.1667, 0.3333, 0.5245], ["N", 0.3333, 0.6667, 0.5245], ["N", 0.3333, 0.1667, 0.5245], ["N", 0.5, 0.5, 0.5245], ["N", 0.6667, 0.8333, 0.5245], ["N", 0.5, 0.0, 0.5245], ["N", 0.6667, 0.3333, 0.5245], ["N", 0.8333, 0.6667, 0.5245], ["N", 0.8333, 0.1667, 0.5245], ["Ga", 0.0, 0.5, 0.4831], ["Ga", 0.1667, 0.8333, 0.4831], ["Ga", 0.0, 0.0, 0.4831], ["Ga", 0.1667, 0.3333, 0.4831], ["Ga", 0.3333, 0.6667, 0.4831], ["Ga", 0.3333, 0.1667, 0.4831], ["Ga", 0.5, 0.5, 0.4831], ["Ga", 0.6667, 0.8333, 0.4831], ["Ga", 0.5, 0.0, 0.4831], ["Ga", 0.6667, 0.3333, 0.4831], ["Ga", 0.8333, 0.6667, 0.4831], ["Ga", 0.8333, 0.1667, 0.4831], ["N", 0.1667, 0.6667, 0.4696], ["N", 0.3333, 1.0, 0.4696], ["N", 0.1667, 0.1667, 0.4696], ["N", 0.3333, 0.5, 0.4696], ["N", 0.5, 0.8333, 0.4696], ["N", 0.5, 0.3333, 0.4696], ["N", 0.6667, 0.6667, 0.4696], ["N", 0.8333, 1.0, 0.4696], ["N", 0.6667, 0.1667, 0.4696], ["N", 0.8333, 0.5, 0.4696], ["N", 0.0, 0.8333, 0.4696], ["N", 1.0, 0.3333, 0.4696], ["Ga", 0.1667, 0.6667, 0.4283], ["Ga", 0.3333, 1.0, 0.4283], ["Ga", 0.1667, 0.1667, 0.4283], ["Ga", 0.3333, 0.5, 0.4283], ["Ga", 0.5, 0.8333, 0.4283], ["Ga", 0.5, 0.3333, 0.4283], ["Ga", 0.6667, 0.6667, 0.4283], ["Ga", 0.8333, 1.0, 0.4283], ["Ga", 0.6667, 0.1667, 0.4283], ["Ga", 0.8333, 0.5, 0.4283], ["Ga", 0.0, 0.8333, 0.4283], ["Ga", 1.0, 0.3333, 0.4283], ["N", 0.0, 0.5, 0.4147], ["N", 0.1667, 0.8333, 0.4147], ["N", 0.0, 0.0, 0.4147], ["N", 0.1667, 0.3333, 0.4147], ["N", 0.3333, 0.6667, 0.4147], ["N", 0.3333, 0.1667, 0.4147], ["N", 0.5, 0.5, 0.4147], ["N", 0.6667, 0.8333, 0.4147], ["N", 0.5, 0.0, 0.4147], ["N", 0.6667, 0.3333, 0.4147], ["N", 0.8333, 0.6667, 0.4147], ["N", 0.8333, 0.1667, 0.4147], ["Ga", 0.0, 0.5, 0.3734], ["Ga", 0.1667, 0.8333, 0.3734], ["Ga", 0.0, 0.0, 0.3734], ["Ga", 0.1667, 0.3333, 0.3734], ["Ga", 0.3333, 0.6667, 0.3734], ["Ga", 0.3333, 0.1667, 0.3734], ["Ga", 0.5, 0.5, 0.3734], ["Ga", 0.6667, 0.8333, 0.3734], ["Ga", 0.5, 0.0, 0.3734], ["Ga", 0.6667, 0.3333, 0.3734], ["Ga", 0.8333, 0.6667, 0.3734], ["Ga", 0.8333, 0.1667, 0.3734], ["N", 0.1667, 0.6667, 0.3598], ["N", 0.3333, 1.0, 0.3598], ["N", 0.1667, 0.1667, 0.3598], ["N", 0.3333, 0.5, 0.3598], ["N", 0.5, 0.8333, 0.3598], ["N", 0.5, 0.3333, 0.3598], ["N", 0.6667, 0.6667, 0.3598], ["N", 0.8333, 1.0, 0.3598], ["N", 0.6667, 0.1667, 0.3598], ["N", 0.8333, 0.5, 0.3598], ["N", 0.0, 0.8333, 0.3598], ["N", 1.0, 0.3333, 0.3598], ["H", 0.3333, 1.0, 0.3383], ["H", 0.1667, 0.1667, 0.3383], ["H", 0.3333, 0.5, 0.3383], ["H", 0.5, 0.8333, 0.3383], ["H", 0.6667, 0.6667, 0.3383], ["H", 0.6667, 0.1667, 0.3383], ["H", 0.8333, 0.5, 0.3383], ["H", 0.0, 0.8333, 0.3383], ["H", 1.0, 0.3333, 0.3383], ["Ga", 0.9987, 0.5003, 0.0057], ["Ga", 0.1623, 0.8343, 0.0001], ["Ga", 0.9951, 0.0002, 0.002], ["Ga", 0.1672, 0.3315, 0.0008], ["Ga", 0.3294, 0.6638, 0.9993], ["Ga", 0.3296, 0.1651, 0.9993], ["Ga", 0.4971, 0.5019, 0.999], ["Ga", 0.6639, 0.8363, 0.0025], ["Ga", 0.4983, 0.9994, 0.9985], ["Ga", 0.6631, 0.3238, 0.9952], ["Ga", 0.8253, 0.6655, 0.9981], ["Ga", 0.8322, 0.1654, 0.0018], ["N", 0.1645, 0.6686, 0.0135], ["N", 0.3324, 0.9992, 0.0135], ["N", 0.1643, 0.1649, 0.0147], ["N", 0.3327, 0.5001, 0.0145], ["N", 0.4942, 0.8315, 0.0132], ["N", 0.501, 0.3341, 0.0108], ["N", 0.6619, 0.6667, 0.0139], ["N", 0.8307, 0.9992, 0.0155], ["N", 0.6654, 0.1655, 0.0135], ["N", 0.8275, 0.4966, 0.0111], ["N", 0.9916, 0.8291, 0.0137], ["N", 0.0004, 0.3347, 0.0141], ["Ga", 0.1682, 0.6687, 0.0552], ["Ga", 0.3338, 0.0003, 0.0544], ["Ga", 0.167, 0.1665, 0.0551], ["Ga", 0.334, 0.5004, 0.0549], ["Ga", 0.4988, 0.8335, 0.0545], ["Ga", 0.5002, 0.3335, 0.0533], ["Ga", 0.6657, 0.6663, 0.0548], ["Ga", 0.8333, 0.9997, 0.0559], ["Ga", 0.6657, 0.1665, 0.0544], ["Ga", 0.8301, 0.4993, 0.0542], ["Ga", 0.9984, 0.8324, 0.0546], ["Ga", 0.0006, 0.3325, 0.0556], ["N", 0.0, 0.5, 0.0684], ["N", 0.1667, 0.8333, 0.0684], ["N", 0.0, 0.0, 0.0684], ["N", 0.1667, 0.3333, 0.0684], ["N", 0.3333, 0.6667, 0.0684], ["N", 0.3333, 0.1667, 0.0684], ["N", 0.5, 0.5, 0.0684], ["N", 0.6667, 0.8333, 0.0684], ["N", 0.5, 0.0, 0.0684], ["N", 0.6667, 0.3333, 0.0684], ["N", 0.8333, 0.6667, 0.0684], ["N", 0.8333, 0.1667, 0.0684], ["Ga", 0.0, 0.5, 0.1098], ["Ga", 0.1667, 0.8333, 0.1098], ["Ga", 0.0, 0.0, 0.1098], ["Ga", 0.1667, 0.3333, 0.1098], ["Ga", 0.3333, 0.6667, 0.1098], ["Ga", 0.3333, 0.1667, 0.1098], ["Ga", 0.5, 0.5, 0.1098], ["Ga", 0.6667, 0.8333, 0.1098], ["Ga", 0.5, 0.0, 0.1098], ["Ga", 0.6667, 0.3333, 0.1098], ["Ga", 0.8333, 0.6667, 0.1098], ["Ga", 0.8333, 0.1667, 0.1098], ["N", 0.1667, 0.6667, 0.1233], ["N", 0.3333, 1.0, 0.1233], ["N", 0.1667, 0.1667, 0.1233], ["N", 0.3333, 0.5, 0.1233], ["N", 0.5, 0.8333, 0.1233], ["N", 0.5, 0.3333, 0.1233], ["N", 0.6667, 0.6667, 0.1233], ["N", 0.8333, 1.0, 0.1233], ["N", 0.6667, 0.1667, 0.1233], ["N", 0.8333, 0.5, 0.1233], ["N", 0.0, 0.8333, 0.1233], ["N", 1.0, 0.3333, 0.1233], ["Ga", 0.1667, 0.6667, 0.1646], ["Ga", 0.3333, 1.0, 0.1646], ["Ga", 0.1667, 0.1667, 0.1646], ["Ga", 0.3333, 0.5, 0.1646], ["Ga", 0.5, 0.8333, 0.1646], ["Ga", 0.5, 0.3333, 0.1646], ["Ga", 0.6667, 0.6667, 0.1646], ["Ga", 0.8333, 1.0, 0.1646], ["Ga", 0.6667, 0.1667, 0.1646], ["Ga", 0.8333, 0.5, 0.1646], ["Ga", 0.0, 0.8333, 0.1646], ["Ga", 1.0, 0.3333, 0.1646], ["N", 0.0, 0.5, 0.1782], ["N", 0.1667, 0.8333, 0.1782], ["N", 0.0, 0.0, 0.1782], ["N", 0.1667, 0.3333, 0.1782], ["N", 0.3333, 0.6667, 0.1782], ["N", 0.3333, 0.1667, 0.1782], ["N", 0.5, 0.5, 0.1782], ["N", 0.6667, 0.8333, 0.1782], ["N", 0.5, 0.0, 0.1782], ["N", 0.6667, 0.3333, 0.1782], ["N", 0.8333, 0.6667, 0.1782], ["N", 0.8333, 0.1667, 0.1782], ["Ga", 0.0, 0.5, 0.2195], ["Ga", 0.1667, 0.8333, 0.2195], ["Ga", 0.0, 0.0, 0.2195], ["Ga", 0.1667, 0.3333, 0.2195], ["Ga", 0.3333, 0.6667, 0.2195], ["Ga", 0.3333, 0.1667, 0.2195], ["Ga", 0.5, 0.5, 0.2195], ["Ga", 0.6667, 0.8333, 0.2195], ["Ga", 0.5, 0.0, 0.2195], ["Ga", 0.6667, 0.3333, 0.2195], ["Ga", 0.8333, 0.6667, 0.2195], ["Ga", 0.8333, 0.1667, 0.2195], ["N", 0.1667, 0.6667, 0.2331], ["N", 0.3333, 1.0, 0.2331], ["N", 0.1667, 0.1667, 0.2331], ["N", 0.3333, 0.5, 0.2331], ["N", 0.5, 0.8333, 0.2331], ["N", 0.5, 0.3333, 0.2331], ["N", 0.6667, 0.6667, 0.2331], ["N", 0.8333, 1.0, 0.2331], ["N", 0.6667, 0.1667, 0.2331], ["N", 0.8333, 0.5, 0.2331], ["N", 0.0, 0.8333, 0.2331], ["N", 1.0, 0.3333, 0.2331], ["H", 0.3333, 1.0, 0.2546], ["H", 0.1667, 0.1667, 0.2546], ["H", 0.3333, 0.5, 0.2546], ["H", 0.5, 0.8333, 0.2546], ["H", 0.6667, 0.6667, 0.2546], ["H", 0.6667, 0.1667, 0.2546], ["H", 0.8333, 0.5, 0.2546], ["H", 0.0, 0.8333, 0.2546], ["H", 1.0, 0.3333, 0.2546], ["O", 0.6835, 0.8579, 0.9628], ["O", 0.1034, 0.5713, 0.7245], ["Ta", 0.6352, 0.3154, 0.8365], ["O", 0.6922, 0.288, 0.8768], ["N", 0.8818, 0.6809, 0.6337], ["Ta", 0.4474, 0.2164, 0.7664], ["Ge", 0.037, 0.2845, 0.6976], ["O", 0.9437, 0.9016, 0.8654], ["O", 0.3124, 0.8615, 0.7749], ["O", 0.4622, 0.6384, 0.6776], ["Ta", 0.6684, 0.7154, 0.9398], ["N", 0.0879, 0.1524, 0.6919], ["O", 0.5761, 0.2669, 0.7965], ["O", 0.2737, 0.4641, 0.9116], ["Ta", 0.1316, 0.0232, 0.7128], ["Ta", 0.9599, 0.4207, 0.8116], ["Ge", 0.6037, 0.1356, 0.9373], ["Ge", 0.1489, 0.5482, 0.6536], ["O", 0.013, 0.1616, 0.9121], ["O", 0.0281, 0.8409, 0.685], ["N", 0.995, 0.4694, 0.6311], ["O", 0.6702, 0.2916, 0.9572], ["N", 0.7023, 0.5032, 0.8336], ["O", 0.485, 0.5364, 0.9597], ["O", 0.0892, 0.6545, 0.6712], ["O", 0.0353, 0.7856, 0.7763], ["Ge", 0.907, 0.7387, 0.7501], ["O", 0.7273, 0.9979, 0.7507], ["Ta", 0.1589, 0.316, 0.8817], ["O", 0.0178, 0.5583, 0.8419], ["O", 0.8756, 0.2217, 0.6805], ["O", 0.8961, 0.0659, 0.8002], ["O", 0.3352, 0.1608, 0.6323], ["O", 0.5461, 0.6815, 0.7444], ["Ge", 0.0743, 0.6985, 0.7067], ["O", 0.6193, 0.841, 0.6345], ["O", 0.0893, 0.3784, 0.8104], ["O", 0.9869, 0.3094, 0.7309], ["O", 0.3031, 0.6371, 0.6337], ["O", 0.5113, 0.0773, 0.6256], ["O", 0.4961, 0.4054, 0.7562], ["Ge", 0.7698, 0.0898, 0.7831], ["O", 0.0712, 0.1799, 0.8514], ["Ta", 0.7997, 0.2044, 0.8775], ["Ge", 0.8728, 0.5203, 0.6443], ["Ge", 0.631, 0.9028, 0.8359], ["O", 0.3534, 0.3477, 0.6737], ["O", 0.2683, 0.467, 0.8591], ["O", 0.9863, 0.3362, 0.8813], ["O", 0.2667, 0.1369, 0.738], ["Ta", 0.1317, 0.7175, 0.8651], ["O", 0.8328, 0.2681, 0.777], ["O", 0.9743, 0.5253, 0.7775], ["O", 0.7942, 0.2781, 0.8323], ["Ta", 0.5339, 0.8301, 0.6685], ["O", 0.559, 0.2326, 0.6778], ["O", 0.2121, 0.8706, 0.7203], ["O", 0.1588, 0.2888, 0.6297], ["Ge", 0.9689, 0.8544, 0.8984], ["O", 0.2405, 0.6676, 0.8846], ["O", 0.4824, 0.0963, 0.7432], ["O", 0.5251, 0.6897, 0.9133], ["O", 0.5137, 0.9964, 0.9605], ["Ge", 0.4993, 0.5092, 0.6673], ["O", 0.1896, 0.3377, 0.9631], ["Ge", 0.6127, 0.8513, 0.7319], ["Ta", 0.9528, 0.0112, 0.8338], ["O", 0.4714, 0.1244, 0.9129], ["O", 0.7328, 0.8145, 0.8281], ["N", 0.4851, 0.8061, 0.8568], ["O", 0.295, 0.6328, 0.9616], ["O", 0.6044, 0.0441, 0.6718], ["O", 0.4526, 0.844, 0.7229], ["O", 0.0755, 0.9689, 0.8164], ["Ta", 0.1876, 0.8992, 0.7981], ["O", 0.9713, 0.9086, 0.7355], ["O", 0.547, 0.5201, 0.6325], ["O", 0.2642, 0.0634, 0.6793], ["O", 0.2452, 0.9273, 0.8725], ["O", 0.7633, 0.6418, 0.9611], ["O", 0.3723, 0.8633, 0.6681], ["Ta", 0.3443, 0.1082, 0.8854], ["O", 0.674, 0.8725, 0.697], ["O", 0.0029, 0.0082, 0.9625], ["O", 0.1573, 0.4362, 0.6788], ["N", 0.7323, 0.1111, 0.9151], ["Ge", 0.6352, 0.6206, 0.8317], ["O", 0.9938, 0.7123, 0.8909], ["Ta", 0.7434, 0.216, 0.6564], ["O", 0.1932, 0.8714, 0.6314], ["Ge", 0.0341, 0.839, 0.6479], ["O", 0.8217, 0.4267, 0.6774], ["O", 0.7592, 0.6661, 0.7713], ["O", 0.1358, 0.9847, 0.9134], ["Ge", 0.3096, 0.4946, 0.9476], ["O", 0.3104, 0.0992, 0.7912], ["O", 0.0355, 0.9955, 0.6347], ["Ge", 0.6703, 0.3886, 0.6983], ["Ta", 0.4139, 0.6431, 0.8785], ["O", 0.8681, 0.1578, 0.9649], ["O", 0.1354, 0.8398, 0.9623], ["O", 0.6209, 0.9904, 0.8053], ["Ge", 0.3651, 0.9135, 0.7409], ["O", 0.7783, 0.0436, 0.8551], ["O", 0.2042, 0.8034, 0.8278], ["O", 0.718, 0.3593, 0.6301], ["O", 0.722, 0.3503, 0.7303], ["Ge", 0.1514, 0.9961, 0.9504], ["Ta", 0.9262, 0.4405, 0.7423], ["Ta", 0.415, 0.0486, 0.6596], ["O", 0.8005, 0.1493, 0.6274], ["Ge", 0.5774, 0.5796, 0.7681], ["O", 0.4509, 0.1967, 0.8527], ["Ta", 0.2066, 0.1954, 0.6557], ["Ta", 0.8662, 0.0532, 0.9342], ["N", 0.8301, 0.8538, 0.9186], ["O", 0.2755, 0.233, 0.8888], ["O", 0.5208, 0.5811, 0.8023], ["O", 0.5401, 0.5889, 0.8628], ["O", 0.3053, 0.1406, 0.9611], ["O", 0.6246, 0.5149, 0.6917], ["N", 0.9057, 0.6172, 0.7249]]}, "definitions": "The barrier for holes is the channel's valence edge less the insulator's, and that for electrons is the insulator's conduction edge less the channel's. By our own rule, the glass's valence edge passes over one filled level for every 20 anions, which in oxides usually puts it 0.2 to 0.7 eV under the highest, and with nitrogen can put it further. Its conduction edge passes over up to as many empty levels that are spread over fewer than ten atoms.", "run_times": ["r²SCAN and HSE06 on the channel's crystal (4 atoms): 11 s on 16 vCPUs (Intel Xeon).", "melt, quench and vibrations of the glass with PET-MAD, 6 runs (107 atoms): 2,530 to 3,588 s each on 4 vCPUs (AMD EPYC).", "r²SCAN relaxation of the glass in the DFT code, 6 runs (107 atoms): 284 to 947 s each on 16 vCPUs (AMD EPYC, Intel Xeon).", "levels of the glass in the DFT code, once with HSE06 and twice with dielectric-dependent PBE0, 6 runs (107 atoms): 314 to 461 s each on 16 vCPUs (AMD EPYC, Intel Xeon).", "melt and quench of the insulator on the channel with PET-MAD, 10 runs (290 atoms): 833 to 2,041 s each on 16 vCPUs (AMD EPYC, Intel Xeon).", "r²SCAN relaxation of the stack in the DFT code, 10 runs (380 atoms): 496 to 804 s each on 16 vCPUs (AMD EPYC, Intel Xeon)."]}